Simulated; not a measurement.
{"formula": "BaEu(OH)2Cl2", "space_group": "P3m1", "property": "magnetocrystalline anisotropy and orbital moments", "method": {"name": "r²SCAN with spin–orbit coupling, in the projected form, by second variation, and then self-consistently", "program": "dft", "known_error": "On insulators of Gd and Eu in our tests, the results that passed our checks missed the measured anisotropy by up to 0.4 meV for each such atom. r²SCAN has no unique form for spins that can tilt. On 60 random magnets with small cells, in the DFT code but with older PAW data and coarser k-meshes, the spin–orbit part in its multicollinear form, which we trust less, differed from the projected form's by a median of 21%, and had the other sign for 6."}, "notes": ["These values belong to the calculated collinear order, which may well not be the real one, and another order would have others.", "A half-filled f shell has next to no orbital moment, so its own anisotropy is small. In our tests on gadolinium and on compounds of it and of europium, the results that passed our checks missed the measured anisotropy by up to 0.4 meV for each such atom in insulators, in r²SCAN, and by up to 1.8 in metals, in PBEsol. Semilocal functionals put europium's filled f levels too high, so where they come near the Fermi level the miss can be larger. In our tests on its compounds they mostly came so near that no result passed them.", "The anisotropy is for 0 K, and includes the dipolar energy. We haven't tested the orbital moments against measurements.", "The remaining notes are on the crystal's structure and ground state.", "r²SCAN can make the volume of a compound of divalent Eu 5% too small.", "Going by its formulas, the lowest mixture of competing phases holds more trivalent Eu than the crystal does. r²SCAN binds that ion too weakly, and so puts the crystal too low against that mixture, by up to about 40 meV per atom.", "r²SCAN puts europium's filled 4f states too high, so the real gap may be much wider than r²SCAN's.", "r²SCAN can choose the wrong magnetic order, or give one to a crystal that really has none."], "caution": "Some of these results are doubtful; see the notes after them.", "values": {"anisotropy_constant_MJ_per_m3": 0.39, "anisotropy_energy_meV_per_magnetic_atom": 0.38, "easy_axis": "c", "direction_is_clear_of_the_known_error": false, "spin_magnetisation_T": 0.51, "orbital_moments_μB": {"spins along c": {"Eu": -0.016}, "spins along a": {"Eu": -0.007}}}, "structure": {"cell": {"a": 4.28, "c": 10.07}, "sites": [["Ba", "1a", 0, 0, 0], ["Eu", "1b", "1/3", "2/3", 0.4994], ["O", "1c", "2/3", "1/3", 0.0762], ["O", "1c", "2/3", "1/3", 0.5573], ["H", "1c", "2/3", "1/3", 0.1722], ["H", "1c", "2/3", "1/3", 0.6532], ["Cl", "1a", 0, 0, 0.3207], ["Cl", "1b", "1/3", "2/3", 0.798]], "relaxed_in": "r²SCAN", "starting_structure": "a calculated one from the Open Quantum Materials Database"}, "ground_state": {"method": "r²SCAN", "program": "dft", "energy_above_hull_meV_per_atom": 38, "magnetic_order": "ferromagnetic", "kind_of_order_is_decided_in_this_method": false}, "notes_on_the_results": {"notes": ["Spin–orbit coupling is added to the collinear state by second variation, and then self-consistently. In r²SCAN the spin moments within atomic spheres are Eu 6.78 μB. Without spin–orbit coupling, and on a rough k-mesh, the gap is about 0.6 eV. With the coupling, the narrowest in the self-consistent runs is 0.30 eV.", "The easy axis comes out as c. Spins at right angles to it, along a, cost 0.384 meV per magnetic atom more, so K = 0.385 MJ/m³, to within about 0.002 from the k-points and their smearing. K is less than semilocal functionals can miss by for half-filled f shells, so which direction is easier isn't settled.", "In meV per magnetic atom, the energy along a less that along c is made of +0.51 from spin–orbit coupling in second variation, +0.05 from making it self-consistent and −0.17 from the dipolar fields between the atoms (without a sample's shape). Half the change in each element's spin–orbit energy is Ba +0.01, Eu +0.51, O +0.00, H +0.00, Cl +0.00. That splits what two elements cause together equally between them, and would add up to the first part if second order were exact.", "Orbital moments are means over a site's atoms, projected on orthogonalised (Löwdin) atomic orbitals, in second variation, and positive where parallel to the atom's spin.", "The anisotropy field 2|K|/M would be 1.90 T and the hardness 1.36, but no field, magnetic hardness or energy product is given as a value, since K's sign isn't settled.", "The dipolar part is summed over the spin density of the run without spin–orbit coupling. It leaves out each atom's field on itself, taking an atom to be all the points that lie nearest to it.", "In its projected form, r²SCAN sees the spin density only along the direction that is being tested, so a tilt of the spins away from that direction has no exchange field.", "The finest k-mesh has 1,152 points, with a smearing of 0.05 eV. The directions are compared by their free energies at that smearing. The PAW data and the cutoff, of 594 eV, are the defaults of the DFT code.", "The remaining notes are on the crystal's structure and ground state.", "The magnetic order is undecided, since the lowest states are too close to rank with confidence.", "The gap depends on the order: in r²SCAN and on the same k-points, another state, with opposed spins and no net moment, has a gap that is 0.07 eV wider."]}, "run_times": {"this_property": ["r²SCAN single point (8 atoms, 144 k-points, spin-polarised): 7 s on 8 vCPUs (Intel Xeon).", "NumPy and SciPy, dipolar sum over the spin density: 2 s on 8 vCPUs (Intel Xeon).", "r²SCAN single point with force-theorem magnetic anisotropy, continued from the converged state (8 atoms, 144 k-points, 1,152-point k-mesh for the non-self-consistent bands, spin-polarised): 43 s on 8 vCPUs (Intel Xeon).", "r²SCAN+SOC single point, 2 runs (8 atoms, 1,152 k-points, non-collinear): 67 s to 2.9 min each on 8 vCPUs (Intel Xeon).", "Together these used 39 vCPU-minutes."]}}